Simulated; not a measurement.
{"step": "Al(CH3CH(CH2)CH3)(Cp)* → Al(CH3CH(CH2)CH3)* + (Cp)*", "abbreviations": {"CH3CH(CH2)CH3": "isobutyl, C4H9", "Cp": "cyclopentadienyl, C5H5"}, "face": "NiAl(100)", "about": "Part of a network of reactions for the thermal atomic layer deposition of NiAl on itself. The slab was cut from the crystal at rev-vdW-DF2's lattice (a = 2.881 Å), and is 8.6 Å thick, with its lowest 57% of atoms held and Al outermost. In rev-vdW-DF2 its surface energy is 26% above that of the lowest face that was tried, (110), at chemical potentials midway between those of the film's equilibria with its two neighbouring solids. In rev-vdW-DF2's tests of this slab with Cl, CO and an adatom, a finer k-mesh than the energies' moved an energy of adsorption by up to 0.02 eV (1.4%), a wider cell (where the site was the same) by 0.007 eV (0.4%), and more held layers by 0.03 eV (1.9%), where the percentages are of those energies' mean size.", "method": "Plane-wave PAW DFT in our DFT code. rev-vdW-DF2 made the structures and vibrations, from starts that learned potentials proposed, and r²SCAN+rVV10, optB88-vdW and RPBE are single points on those structures. optB88-vdW is close kin to rev-vdW-DF2, so their agreement shows little, and RPBE has no dispersion, so it binds large fragments too weakly. A star marks what is adsorbed. Each fragment is alone in its cell on a clean face, where a film that grows is crowded and rough. Energies are electronic, with no zero-point energy unless they say so. The slab is Al72Ni54, with its lowest 72 atoms held, in a cell of 1.49 nm² by 30 Å, with a dipole correction. Its k-mesh is 2×2 shifted for structures and 3×3 shifted for energies, which are extrapolated from a Gaussian smearing of 0.2 eV. Each energy had a search for lower electronic states. rev-vdW-DF2's also tested for a magnet, and the other methods have spin only where it found one. Wavenumbers are with the slab held still, so by the reduced mass the stretch of a bond to one of its atoms is too low, by up to about half where that atom is much the lighter. Reactants and products are each at their lowest found, and apart, from runs that aren't among those timed here. Atoms count as bonded within 1.22 times the sum of their covalent radii plus 0.1 Å, and hollows of different stacking aren't told apart.", "search": "The learned potential PET-MAD began 32 scans, and refined the lowest, which it also tried at 24 other places. Another learned potential climbed from 32 copies of the lowest tops. DFT tried 4 of the lowest paths, and a lower one may exist. Moves between sites and conformers are taken to be faster than the step. One calculator jumped between all these structures, which is the likely cause of any warning on its trajectory's energy.", "known_errors": ["Against 15 barriers of small molecules on Ru, Rh, Ir and NiAl, derived from measurements (three are those of functionals that match molecular beams, one of them RPBE), the mean absolute error was 0.41 eV (46% of the mean size) in rev-vdW-DF2, 0.50 (55%) in r²SCAN+rVV10, 0.35 (39%) in optB88-vdW and 0.16 (18%) in RPBE. On average rev-vdW-DF2 put the 7 from the gas 0.56 eV (77%) too low, the 5 splittings on the surface 0.29 eV (31%) too low and the 3 recombinations 0.28 eV (22%) too high. In rev-vdW-DF2, 29 differences between them of over 0.2 eV (0.87 on average) were 58% off, and 86% had the right sign. So rev-vdW-DF2 missed our pass mark (0.2 eV and 25%, with differences under 50% off and 85% right in sign). RPBE met it. Trends between faces are barely tested. No measured case had a halogen, a precursor or a large ligand, or was on Mo or a silicide.", "In all 26 whole reactions that were checked against tabulated enthalpies (of metal halides, carbonyls and RuO₄), all four methods put the way from the gaseous precursor to the film too far uphill, by a mean 1.6 to 1.9 eV a molecule (47% to 57% of the mean size). Their spread doesn't show this error, and how it's shared among the steps is unknown.", "A random 162 steps were searched again on PET-MAD alone, about three times as hard and from another seed. In rev-vdW-DF2 its top was over 0.1 eV lower (about 14% of a typical barrier) in 24, and that much higher in 11. Only 10 of the lower ones were converged saddles that lead to the products, and those were at most 0.5 eV lower.", "As a test of the program alone, VASP made r²SCAN+rVV10 single points on the same structures for 1099 steps of smaller fragments without spin. Its barriers differed from our DFT code's by a mean 0.004 eV (0.6% of their mean size), and by at most 0.03."], "outcome": "On the lowest proposed path DFT found no saddle, and its start relaxed straight to the products. The top is no stationary point: DFT relaxed it with its reacting coordinates held where PET-MAD's path was highest, and with springs on any other bond within the adsorbate that was about to part.", "top_above_the_reactants_eV": {"r²SCAN+rVV10": 0.07, "optB88-vdW": 0.34, "RPBE": 0.13}, "reaction_energy_eV": {"rev-vdW-DF2": -1.02, "r²SCAN+rVV10": -1.16, "optB88-vdW": -0.99, "RPBE": -1.32, "range": "0.33 eV, 29% of their mean size (0.17 eV without RPBE)", "signs": "agree"}, "rates": {"about": "By transition-state theory, at kT/h over the highest in free energy of the top and the two sides, with no tunnelling, diffusion or count of equivalent paths. Where two fragments meet, a constant is per site, and is to be multiplied by both coverages. The adsorbate's atoms vibrate harmonically on a rigid slab, with imaginary modes and those under 50 cm⁻¹ raised to that, which understates the entropy of what is loosely bound.", "°C": [200, 300, 400], "forward": {"rev-vdW-DF2_zero_point_change_to_the_top_eV": 0.03, "rev-vdW-DF2_prefactor_over_the_top_at_300_°C_per_s": "2.7e+13", "log10_rate_constant_per_s": {"rev-vdW-DF2": [10.4, 10.9, 11.4], "r²SCAN+rVV10": [12.2, 12.5, 12.7], "optB88-vdW": [9.4, 10.2, 10.7], "RPBE": [11.6, 12.0, 12.2], "range": [2.8, 2.3, 2.0], "range_without_RPBE": [2.8, 2.3, 2.0]}}, "backward": {"rev-vdW-DF2_zero_point_change_to_the_top_eV": -0.02, "rev-vdW-DF2_prefactor_over_the_top_at_300_°C_per_s": "7.1e+12", "log10_rate_constant_per_s": {"rev-vdW-DF2": [-0.4, 1.9, 3.6], "r²SCAN+rVV10": [0.0, 2.3, 3.9], "optB88-vdW": [-1.1, 1.4, 3.1], "RPBE": [-2.4, 0.3, 2.2], "range": [2.4, 2.0, 1.7], "range_without_RPBE": [1.1, 0.9, 0.8]}}}, "in_rev-vdW-DF2": {"apart": {"Al(CH3CH(CH2)CH3)(Cp)*": "Al to 2 Al; C to 1 Al (×4)", "Al(CH3CH(CH2)CH3)*": "Al to 4 Al", "(Cp)*": "C to 1 Al (×5)"}, "along_the_path": {"top": {"eV_against_the_top_on_the_structures_mesh": 0.0, "parting_Al1–C21_Å": 2.61, "bonded": "Al to 4 Al; C to 1 Al (×4)"}, "after": {"eV_against_the_top_on_the_structures_mesh": -1.18, "parting_Al1–C21_Å": 4.81, "bonded": "Al to 4 Al; C to 1 Al (×5)"}}, "at_the_top": {"bonds_to_the_slab_Å": {"Al1–Al(s)": [2.57, 2.59, 3.03, 3.06], "C15–Al(s)": [2.18], "C19–Al(s)": [2.19], "C21–Al(s)": [2.08], "C23–Al(s)": [2.07]}, "own_bonds_Å": {"Al1–C2": 1.97, "C2–C5": 1.53, "C5–C7": 1.53, "C5–C11": 1.53, "C15–C17": 1.41, "C17–C19": 1.41, "C19–C21": 1.54, "C15–C23": 1.54, "C21–C23": 1.59}, "bader_charge_e": "not given, as its basins were doubtful", "work_function_eV": {"clean": 4.24, "with_it": 3.96}, "largest_move_of_a_slab_atom_Å": 0.12, "wavenumbers_cm-1": "21i 23 37 52 71 96 120 142 162 187 208 233 252 267 270 348 369 380 415 518 542 608 619 630 715 735 790 810 813 873 898 900 932 934 941 966 993 1031 1035 1038 1053 1142 1156 1167 1189 1211 1235 1297 1305 1328 1348 1365 1382 1401 1429 1439 1450 1452 2866 2878 2884 2894 2919 2930 2934 2978 2992 2998 3004 3040 3044 3072", "structure_Å": "Al1 0.00 0.00 1.94; C2 0.02 -0.25 3.89; H3 0.88 -0.95 3.96; H4 -0.87 -0.86 4.15; C5 0.21 0.86 4.92; H6 -0.64 1.57 4.85; C7 0.20 0.28 6.34; H8 -0.74 -0.26 6.54; H9 0.32 1.07 7.11; H10 1.03 -0.44 6.46; C11 1.51 1.65 4.68; H12 2.38 0.97 4.73; H13 1.53 2.12 3.69; H14 1.65 2.43 5.43; C15 -3.68 1.98 2.03; H16 -4.55 1.52 2.51; C17 -3.35 3.33 2.31; H18 -4.09 4.08 2.61; C19 -2.00 3.63 2.03; H20 -1.51 4.49 2.50; C21 -1.23 2.30 1.90; H22 -0.58 2.21 2.79; C23 -2.37 1.18 1.90; H24 -2.29 0.52 2.79; Al(s) -2.38 0.28 0.04; Al(s) -0.33 2.34 0.03; Al(s) 1.70 0.36 0.05; Al(s) -0.40 -1.73 0.05; Al(s) -4.42 2.31 0.00; Al(s) -2.35 4.37 0.00"}}, "notes": ["Whatever has over nine atoms other than H is in a wider cell than the rest. Each energy is taken against its own cell's clean slab.", "Another path has a saddle in rev-vdW-DF2, at +0.14 eV from this top."], "doubts": ["Some of these results are doubtful; see the notes after them."], "notes_on_the_results": {"doubts": ["Al(CH3CH(CH2)CH3)(Cp)* has a ring that lies on the slab, and holds its Al by only one carbon, so it's well on the way to splitting."]}, "run_times": ["a search for a fragment's poses with the learned potential PET-MAD (150 atoms): 1,118 s on 16 vCPUs (Intel Xeon).", "a search for a step's saddles with the learned potential PET-MAD (150 atoms): 4,071 s on 16 vCPUs (Intel Xeon).", "rev-vdW-DF2 search for a saddle and its ends in our DFT code, with the learned potential PET-MAD choosing the steps, 2 runs (150 atoms): 594 to 4,520 s each on 16 vCPUs (AMD EPYC, Intel Xeon).", "rev-vdW-DF2 relaxation of a slab in our DFT code (126 atoms): 69 s on 16 vCPUs (Intel Xeon).", "rev-vdW-DF2 single point on a slab in our DFT code, with a search for lower electronic states, 3 runs (126 to 150 atoms): 56 to 1,028 s each on 16 vCPUs (AMD EPYC, Intel Xeon).", "r²SCAN+rVV10 single point on a slab in our DFT code, with a search for lower electronic states, 2 runs (126 to 150 atoms): 351 to 455 s each on 16 vCPUs (AMD EPYC, Intel Xeon).", "optB88-vdW single point on a slab in our DFT code, with a search for lower electronic states, 2 runs (126 to 150 atoms): 281 to 435 s each on 16 vCPUs (Intel Xeon).", "RPBE single point on a slab in our DFT code, with a search for lower electronic states, 2 runs (126 to 150 atoms): 76 to 145 s each on 16 vCPUs (AMD EPYC, Intel Xeon).", "searches for saddles and their ends with a learned potential, and not DFT (150 atoms): 20 s on one shared H100.", "rev-vdW-DF2 force constants of an adsorbate by finite differences in our DFT code, 4 runs (150 atoms): 981 to 3,622 s each on 16 vCPUs (AMD EPYC, Intel Xeon)."]}